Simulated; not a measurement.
{"formula": "Na2ReN3", "space_group": "Cmc2_1", "property": "band gap", "method": {"name": "HSE06, without phonons or spin–orbit coupling, but for the values that name the coupling", "program": "dft", "known_error": "In our tests on 150 semiconductors to which it gave 1 to 4 eV, HSE06 missed the measured gap by 0.3 eV on average, and was up to about 1 eV too narrow in ionic ones."}, "notes": ["HSE06's band edges were sought on its k-mesh, at points where the ground state's bands lie at or near their edges, and where its own levels pointed to a narrower gap. So a place that symmetry doesn't fix is usually taken from those bands, and is only rough.", "The change that spin–orbit coupling makes to the gap is from HSE06 made self-consistent with it.", "In our tests on 16 gaps under 4 eV, HSE06 with the coupling was 0.2 eV narrower than measured on average, and it can be 1 eV narrower in an ionic crystal.", "Coordinates of k are in the reciprocal axes of the conventional cell."], "structure": {"cell": {"a": 10.823, "b": 6.408, "c": 5.517}, "sites": [["Na", "8b", 0.1639, 0.1622, 0], ["Re", "4a", 0, 0.3481, 0.4812], ["N", "4a", 0, 0.3941, 0.1427], ["N", "8b", 0.1316, 0.2027, 0.5554]], "relaxed_in": "r²SCAN", "starting_structure": "a calculated one from the Alexandria database"}, "values": {"band_gap_eV": 2.7, "gap_type": "indirect", "valence_top_at": "zone-boundary point k = (0, 0, 0.5)", "conduction_bottom_at": "Γ", "least_direct_gap_eV": 2.84, "least_direct_gap_at": "near k = (1, 0.08, 0)", "band_gap_with_spin_orbit_eV": 2.56, "least_direct_gap_with_spin_orbit_eV": 2.72}, "ground_state": {"method": "r²SCAN", "program": "dft", "energy_above_hull_meV_per_atom": 26, "band_gap_eV": 1.94, "band_gap_with_spin_orbit_eV": 1.8, "magnetic_order": "none"}, "run_times": {"this_property": ["HSE06 single point with band energies, 2 runs (12 atoms): 8 s (3×3×3 k-mesh, bands at 4 k-points) and 23 s (60 k-points, bands at 9 k-points) on 16 vCPUs (AMD EPYC).", "HSE06+SOC single point with band energies (12 atoms, 3×3×3 k-mesh, bands at 4 k-points): 2.4 min on 16 vCPUs (Intel Xeon).", "Together these used 47 vCPU-minutes."]}}